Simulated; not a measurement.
{"formula": "La2Ta2O7F2", "space_group": "C2/m", "property": "Seebeck coefficient against doping and temperature", "of": {"carriers": "holes"}, "method": {"name": "Boltzmann equation at a constant relaxation time, on HSE06's bands with spin–orbit coupling, as our own script fitted them to its levels and r²SCAN's", "program": "The DFT code and BoltzTraP2 26.3.1", "known_error": "In our only tests with gaps over 1 eV in r²SCAN, on three oxides and TiCoSb, whose gaps reach 2.2 eV, it fell short of all 14 measured coefficients, typically by a third."}, "notes": ["BoltzTraP2 interpolated the bands from 328 k-points that symmetry leaves distinct, and misses further points near the edges by about 1 meV.", "Each mass is that of one parabolic band with as many holes and the same conductivity or Seebeck coefficient.", "While one sign of carrier conducts, the coefficient depends on how the relaxation time changes with energy, and not on its length. The second set of values has scattering in proportion to the density of states, which in doped crystals missed measurements by more, nearly always falling short, and sometimes had the wrong sign.", "The highest power factor is sought among the dopings of 10¹⁷ to 10²¹ per cm³ that give the coefficient the carriers' own sign, and leave the Fermi level within 0.5 eV of the gap.", "Doping only moves the Fermi level in the static crystal's bands, which is crude at 10²¹ per cm³. Phonon drag and polarons are left out, and whether the crystal can be so doped or so heated isn't calculated.", "The remaining notes are on the crystal's structure and ground state.", "In a wide-gap oxide of Ti, V, Nb, Ta, Mo or W, the gap in r²SCAN is typically 0 to 15% below the measured edge of absorption, by our tests."], "caution": "Some of these results are doubtful; see the notes after them.", "values": {"net_doping_per_cm3": [1e+18, 1e+19, 1e+20, 1e+21], "seebeck_coefficient_microvolt_per_K": {"300 K": [685, 487, 288, 91], "600 K": [734, 536, 337, 138], "900 K": [770, 572, 374, 178]}, "seebeck_coefficient_with_scattering_by_density_of_states_microvolt_per_K": {"300 K": [670, 472, 278, 106], "600 K": [734, 535, 337, 137], "900 K": [758, 559, 361, 158]}, "seebeck_coefficient_by_axis_microvolt_per_K": {"best conducting": {"300 K": [699, 501, 303, 106], "600 K": [746, 548, 349, 148], "900 K": [777, 579, 380, 182]}, "second": {"300 K": [658, 459, 260, 49], "600 K": [698, 500, 300, 99], "900 K": [744, 546, 348, 159]}, "third": {"300 K": [645, 446, 248, 39], "600 K": [703, 505, 307, 122], "900 K": [798, 601, 405, 241]}}, "conductivity_over_relaxation_time_1e18_per_ohm_m_s": {"300 K": [0.012, 0.12, 1.2, 10], "600 K": [0.0096, 0.096, 0.95, 8.4], "900 K": [0.008, 0.08, 0.79, 7.2]}, "conductivity_over_relaxation_time_by_axis_1e18_per_ohm_m_s": {"best conducting": {"300 K": [0.024, 0.24, 2.4, 23], "600 K": [0.021, 0.21, 2.1, 20], "900 K": [0.019, 0.19, 1.9, 17]}, "second": {"300 K": [0.011, 0.11, 1.1, 7.3], "600 K": [0.007, 0.07, 0.68, 5.0], "900 K": [0.0051, 0.051, 0.49, 4.0]}, "third": {"300 K": [0.00044, 0.0044, 0.042, 0.25], "600 K": [0.00026, 0.0026, 0.025, 0.18], "900 K": [0.00021, 0.0021, 0.021, 0.18]}}, "fermi_level_below_the_valence_band_top_eV": {"300 K": [-0.15, -0.09, -0.03, 0.06], "600 K": [-0.35, -0.23, -0.11, 0.04], "900 K": [-0.56, -0.38, -0.2, 0.0]}, "conductivity_mass_in_electron_masses": {"300 K": [2.4, 2.4, 2.4, 2.8], "600 K": [2.9, 2.9, 3.0, 3.4], "900 K": [3.5, 3.5, 3.5, 3.9]}, "seebeck_mass_in_electron_masses": {"300 K": [4.4, 4.4, 4.3, 3.2], "600 K": [3.2, 3.2, 3.2, 2.7], "900 K": [2.8, 2.8, 2.8, 2.6]}, "highest_power_factor_over_relaxation_time_1e10_W_per_m_K2_s": {"300 K": 13, "600 K": 18, "900 K": 23}, "doping_at_that_power_factor_per_cm3": {"300 K": 3e+20, "600 K": 6e+20, "900 K": 1e+21}, "seebeck_coefficient_at_that_power_factor_microvolt_per_K": {"300 K": 183, "600 K": 188, "900 K": 181}, "gap_of_these_bands_eV": 4.61}, "structure": {"cell": {"a": 15.532, "b": 3.915, "c": 6.719, "beta": 114.54}, "sites": [["La", "4i", 0.2991, 0, 0.3013], ["Ta", "4i", 0.0377, 0, 0.3073], ["O", "2a", 0, 0, 0], ["O", "4i", 0.0823, 0, 0.6634], ["O", "4i", 0.1757, 0, 0.4279], ["O", "4i", 0.4531, 0, 0.6588], ["F", "4i", 0.2884, 0, 0.9193]], "relaxed_in": "r²SCAN", "starting_structure": "a guess, made by putting other elements into another crystal's structure, and relaxing or resizing it with learned potentials"}, "ground_state": {"method": "r²SCAN", "program": "dft", "energy_above_hull_meV_per_atom": 0, "magnetic_order": "none"}, "notes_on_the_results": {"notes": ["The bands are r²SCAN's, corrected by a fit to HSE06's own levels at 43 k-points. Near the edges the fit misses a point that is left out of it by about 2 meV, on average.", "The bands have a gap of 4.61 eV, against a gap of 3.57 eV in r²SCAN with spin–orbit coupling. HSE06 places f bands only roughly, so these results would be unreliable if the narrow f bands of La lay near a band edge, which this calculation doesn't tell.", "Within 0.3 eV of their top, the valence bands have maxima at a point near k = (0.01, 0.47, 0) (2 valleys), at a point near k = (0.96, 0.4, −0.07) (2 valleys, 0.24 eV lower) and at Γ (one valley, 0.26 eV lower). Here k is in the reciprocal axes of the conventional cell. Valleys with a barrier of under 15 meV between them count as one.", "The values without an axis are for grains of all orientations side by side. In so low a symmetry the axes are the conductivity's principal ones, which are found anew at each doping and temperature. It can conduct under 5% as well along the third as it does at best, so the coefficient there is of little use."]}, "run_times": {"this_property": ["r²SCAN+SOC single point with band energies, 6 runs (13 atoms, 48 k-points): from 8 s (bands at 4 k-points) to 27 s (bands at 99 k-points) on 16 vCPUs (AMD EPYC), summing to 1.9 min.", "Gaussian-process model of a hybrid's correction to the bands, 3 runs: 1 to 2 s each on 4 vCPUs (AMD EPYC), summing to 5 s.", "HSE06+SOC single point with band energies, 2 runs (13 atoms, 36 k-points, light settings): 66 s (bands at 12 k-points) and 83 s (bands at 18 k-points) on 16 vCPUs (AMD EPYC).", "BoltzTraP2, band interpolation and Boltzmann transport (13 atoms, 10 bands, 328 irreducible k-points): 5 s on 4 vCPUs (AMD EPYC).", "BoltzTraP2, band interpolation and search for valleys (13 atoms, 10 bands, 328 irreducible k-points): 2 s on 4 vCPUs (AMD EPYC).", "Together these used 72 vCPU-minutes."]}}